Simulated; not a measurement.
{"formula": "SrNiPdZn", "space_group": "R3m", "property": "relaxed structure and formation energy", "method": {"name": "r²SCAN", "program": "dft", "known_error": "On alloys and other crystals with few anions or none in our tests, it missed measured formation enthalpies by 0.05 eV per atom and volumes by 1.5% on average. Its competing phases and elements may have used any of our builds. Put on one zero, their energies agreed within 0.13 meV per atom in nine of ten, but about one magnetic run in fifty ended in another state."}, "notes": ["A learned potential took the relaxation's first steps, and DFT finished it. No distortion of lower symmetry was looked for, except any that an order of spins or orbitals brings, so the crystal may be unstable against one.", "The hull is built from a list of measured and predicted phases of these elements, in the same method. Most of those were relaxed by a learned potential and then loosely by DFT, which in a few left the potential's cell as it was.", "In our tests the cohesive energies of 22 transition metals missed by 0.4 eV per atom on average, and a compound carries its elements' errors in proportion.", "The states at the Fermi level are averaged over about 0.1 eV.", "Our list of phases has no other structure of this formula, so none was compared."], "values": {"formation_energy_eV_per_atom": -0.37, "energy_above_hull_meV_per_atom": 72, "cohesive_energy_eV_per_atom": 3.37, "band_gap_eV": 0.0, "states_at_fermi_level_per_eV_per_atom": 0.38, "unenhanced_sommerfeld_coefficient_mJ_per_K2_per_mol_of_atoms": 0.9, "density_g_per_cm3": 6.38, "volume_Å3_per_atom": 20.68, "magnetic_order": "none", "dimensions_of_bonding": 3, "is_polar": true, "nearest_neighbours_Å": {"Ni–Zn": 2.49, "Pd–Zn": 2.52, "Sr–Ni": 2.92}, "neighbours": {"Sr": "4 Ni (1 at 2.92 and 3 at 3.37 Å), 4 Pd (1 at 3.01 and 3 at 3.31 Å) and 6 Zn (3 at 3.53 and 3 at 3.65 Å)", "Ni": "3 Zn at 2.49 Å, 3 Pd at 2.58 Å and 4 Sr (1 at 2.92 and 3 at 3.37 Å)", "Pd": "3 Zn at 2.52 Å, 3 Ni at 2.58 Å and 4 Sr (1 at 3.01 and 3 at 3.31 Å)", "Zn": "3 Ni at 2.49 Å, 3 Pd at 2.52 Å and 6 Sr (3 at 3.53 and 3 at 3.65 Å) [distorted icosahedron]"}, "lowest_mixture_of_other_formulas": [{"formula": "Sr2Pd2Zn", "space_group": "Immm", "share_of_atoms": 0.625, "formation_energy_eV_per_atom": -0.606, "structure_is_from": "OQMD"}, {"formula": "NiZn", "space_group": "P4/mmm", "share_of_atoms": 0.25, "formation_energy_eV_per_atom": -0.254, "structure_is_from": "the Materials Project"}, {"formula": "Ni", "share_of_atoms": 0.125}], "energy_above_that_mixture_meV_per_atom": 72}, "structure": {"cell": {"a": 4.286, "c": 15.602}, "sites": [["Sr", "3a", 0, 0, 0], ["Ni", "3a", 0, 0, 0.1869], ["Pd", "3a", 0, 0, 0.8072], ["Zn", "3a", 0, 0, 0.5055]], "relaxed_in": "r²SCAN", "before_relaxation": {"source": "a calculated one from the Alexandria database", "space_group": "R3m", "cell": {"a": 4.334, "c": 15.69}, "sites": [["Sr", "3a", 0, 0, 0], ["Ni", "3a", 0, 0, 0.1894], ["Pd", "3a", 0, 0, 0.805], ["Zn", "3a", 0, 0, 0.5062]]}}, "notes_on_the_results": {"notes": ["The formation energy is relative to fcc Sr (ferromagnetic in r²SCAN, unlike the real metal; the moments lower that metal by about 8 meV per Sr atom), ferromagnetic fcc Ni, fcc Pd (ferromagnetic in r²SCAN, unlike the real metal; the moments lower that metal by about 10 meV per Pd atom) and hcp Zn.", "No lower state came from starting with parallel or opposed spins."]}, "run_times": {"relaxation_and_ground_state": ["The learned potential PET-OMat, first guess at the structure, which DFT may not use (4 atoms): 8 s on 4 vCPUs (Intel Xeon).", "r²SCAN single point, 7 runs: from 7 s (4 atoms, 448 k-points, light settings) to 19 s (8 atoms, 256 k-points, spin-polarised, light settings) on 4 vCPUs (AMD EPYC), summing to 75 s.", "r²SCAN single point, 2 runs (8 atoms, spin-polarised, light settings): 18 s (224 k-points) and 18 s (256 k-points) on 16 vCPUs (AMD EPYC).", "r²SCAN relaxation (4 atoms, 500 k-points, 4 steps): 14 s on 4 vCPUs (AMD EPYC).", "r²SCAN relaxation (4 atoms, 2,560 k-points, 5 steps): 20 s on 16 vCPUs (AMD EPYC).", "r²SCAN single point with band energies (4 atoms, 675 k-points, bands at 264 k-points): 23 s on 4 vCPUs (AMD EPYC).", "Together these used 23 vCPU-minutes."]}}